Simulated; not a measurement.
{"formula": "ScNi2Sn", "space_group": "Fm-3m", "property": "surface energy and work function", "of": {"face": "(1 1 1)", "terminations": ["Sc, with Ni at 0.90 Å beneath it as cut", "Ni, with Sn at 0.90 Å beneath it as cut"]}, "method": {"name": "r²SCAN on a slab", "program": "dft", "known_error": "In our r²SCAN tests, work functions were 0.2 eV too low on average and up to 0.7 (37 faces of 16 crystals), and five elements' mean surface energies within 21% of measurement; compounds' are untested."}, "notes": ["The slab has no spin, so any moment that Ni would take up at the face is left out.", "The surface stress is rough: in our test on one face of a metal, it went from 0.8 to 1.9 N/m with the mesh and the thickness.", "The cut breaks 24.0 Sc–Ni (2.69 Å), 18.0 Ni–Ni (3.10 Å), 18.0 Sc–Sn (3.10 Å) and 12.0 Ni–Sn (2.69 Å) bonds per nm², for the two new faces together.", "The slab's two sides differ, so its energy and stress are their means, and any pair of numbers is in the order of the terminations.", "The slab is bare and stoichiometric. A learned potential (PET-OMat) chose its cut and starting positions, from which r²SCAN relaxed it, with its middle held. A reconstruction may have been missed, and no other thickness was tried.", "The values leave out spin–orbit coupling."], "values": {"mean_surface_energy_J_per_m2": 1.6, "work_function_eV": [2.71, 4.26], "mean_tensile_surface_stress_averaged_over_directions_N_per_m": 2.2, "outer_atoms_move_out_from_slab_middle_A": [{"Sc": -0.05}, {"Ni": -0.39}]}, "structure": {"cell": {"a": 6.21}, "sites": [["Sc", "4a", 0, 0, 0], ["Ni", "8c", 0.25, 0.25, 0.25], ["Sn", "4b", 0.5, 0.5, 0.5]], "relaxed_in": "r²SCAN", "starting_structure": "a measured one from the Crystallography Open Database", "slab": {"atoms": 16, "thickness_A": 14.3, "surface_cell": {"a": 4.39, "b": 4.39, "gamma": 120.0}}}, "ground_state": {"method": "r²SCAN", "program": "dft", "energy_above_hull_meV_per_atom": 5, "magnetic_order": "none"}, "notes_on_the_results": {"notes": ["Another cut of this face gives 1.75 J/m²."]}, "run_times": {"this_property": ["The learned potential PET-OMat, first guess at the structure, which DFT may not use (4 atoms): 7 s on 4 vCPUs (AMD EPYC).", "The learned potential PET-OMat, screening and relaxations of candidate slabs, 3 runs (at most 112 atoms): from 20 s (1 face) to 63 s (8 faces) on 16 vCPUs (Intel Xeon), summing to 1.8 min.", "r²SCAN relaxation in a fixed cell, 5 runs (cell with vacuum): from 16 s (20 atoms, 81 k-points, 3 steps) to 94 s (32 atoms, 45 k-points, 10 steps) on 16 vCPUs (AMD EPYC), summing to 3.5 min.", "r²SCAN single point, 6 runs: from 23 s (20 atoms, 169 k-points, cell with vacuum) to 67 s (40 atoms, 91 k-points, cell with vacuum) on 16 vCPUs (AMD EPYC), summing to 4.1 min.", "r²SCAN single point, 4 runs: from 34 s (4 atoms, 3,211 k-points) to 63 s (4 atoms, 3,510 k-points) on 4 vCPUs (AMD EPYC), summing to 3.3 min.", "Together these used 2.7 vCPU-hours.", "These runs were for 5 cuts of its faces together."]}}